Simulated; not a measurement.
{"formula": "RbIO3", "space_group": "R3m", "property": "surface energy and band edges", "of": {"face": "(1 0 -1 1)", "terminations": ["Rb, with O at 0.41 Å beneath it as cut", "2 O, with I at 0.16 Å beneath it as cut"]}, "method": {"name": "r²SCAN on a slab", "program": "dft"}, "notes": ["The cut breaks 19.4 Rb–O (3.09 to 3.23 Å) bonds per nm², for the two new faces together.", "The slab's two sides differ, so its energy and stress are their means, and any pair of numbers is in the order of the terminations.", "The slab is bare and stoichiometric. A learned potential (PET-OMat) chose its cut.", "The values leave out spin–orbit coupling.", "The remaining notes are on the crystal's structure and ground state.", "The gap in r²SCAN is typically 20 to 30% too narrow, by our tests.", "With spin–orbit coupling a gap in r²SCAN is usually too narrow, so it needn't be nearer the real one than the gap without."], "caution": "Some of these results are doubtful; see the notes after them.", "structure": {"cell": {"a": 6.404, "c": 7.915}, "sites": [["Rb", "3a", 0, 0, 0], ["I", "3a", 0, 0, 0.4878], ["O", "9b", 0.1445, 0.8555, 0.3796]], "relaxed_in": "r²SCAN", "starting_structure": "a calculated one from the Materials Project", "slab": {"atoms": 30, "thickness_A": 27.3, "surface_cell": {"a": 4.54, "b": 4.54, "gamma": 90.4}}}, "values": {"mean_surface_energy_J_per_m2": null, "ionisation_energy_eV": null, "electron_affinity_eV": null}, "ground_state": {"method": "r²SCAN", "program": "dft", "energy_above_hull_meV_per_atom": 0, "magnetic_order": "none"}, "notes_on_the_results": {"notes": ["Those differ slightly, which adds to the error of any difference between the runs, and can by itself fail a check.", "As cut, the slab has an electric field inside, from a polar cut or from charge that passes between its sides, and it wasn't relaxed. Another termination of this face needn't have one. Such a field tilts a slab's levels, and makes its energy depend on its thickness. So its figures are unreliable, and none is given as a value."], "on_the_method": {"known_error": "None applies, since it gives no value."}}, "run_times": {"this_property": ["The learned potential PET-OMat, first guess at the structure, which DFT may not use (5 atoms): 12 s on 4 vCPUs (Intel Xeon).", "The learned potential PET-OMat, screening and relaxations of candidate slabs, 5 runs (at most 128 atoms): from 49 s (1 face) to 4.2 min (12 faces) on 16 vCPUs, summing to 9.9 min.", "r²SCAN relaxation in a fixed cell, 2 runs (12 k-points, cell with vacuum): 19 s (25 atoms, 5 steps) and 25 s (35 atoms, 6 steps) on 16 vCPUs (AMD EPYC).", "r²SCAN single point, 11 runs: from 6 s (5 atoms, 150 k-points) to 70 s (5 atoms, 2,304 k-points) on 4 vCPUs (AMD EPYC), summing to 4.8 min.", "r²SCAN single point, 5 runs (cell with vacuum): from 23 s (45 atoms, 10 k-points) to 2.4 min (45 atoms, 72 k-points) on 16 vCPUs (AMD EPYC), summing to 4.3 min.", "r²SCAN single point with band energies (35 atoms, 20 k-points, bands at 29 k-points, cell with vacuum): 51 s on 16 vCPUs (AMD EPYC).", "r²SCAN single point with band energies, 2 runs (5 atoms, bands at 1 k-point): 5 s (54 k-points) and 5 s (108 k-points) on 4 vCPUs (AMD EPYC).", "HSE06 single point, 2 runs: 5 s (5 atoms, 54 k-points) and 32 s (25 atoms, 6 k-points, cell with vacuum) on 16 vCPUs (AMD EPYC).", "r²SCAN single point, 2 runs (30 atoms, cell with vacuum): 32 s (25 k-points) and 75 s (144 k-points) on 16 vCPUs (AMD EPYC).", "Together these used 5.2 vCPU-hours.", "These runs were for 5 cuts of its faces together."]}}